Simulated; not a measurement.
{"formula": "CrPt8", "space_group": "I4/mmm", "property": "plasma frequency and Fermi velocity", "method": {"name": "r²SCAN", "program": "The DFT code and BoltzTraP2 26.3.1", "known_error": "In our tests on 28 metals, its plasma frequencies missed the measured ones by 13% in the median and were mostly too high, most of all in the magnets Fe and FeSn, at 1.7 and 2.6 times the measured."}, "notes": ["BoltzTraP2 interpolated the bands from 2418 irreducible k-points. The sums over the Fermi surface are at 300 K, without spin–orbit coupling. The plasma frequency is Drude's, unscreened. All electrons are taken to have one mean free path λ, which isn't calculated. Correlations that make electrons heavier are left out.", "These are the figures of the magnetic order that is given, and can change much with that order.", "The remaining notes are on the crystal's structure and ground state.", "r²SCAN can give a metal moments that are too large, or that the real one lacks, and can choose the wrong order."], "structure": {"cell": {"a": 8.328, "c": 3.906}, "sites": [["Cr", "2a", 0, 0, 0], ["Pt", "8h", 0.3371, 0.3371, 0], ["Pt", "8i", 0.3296, 0, 0]], "relaxed_in": "r²SCAN", "starting_structure": "a calculated one, made by putting other elements into a structure from the Materials Project or the Crystallography Open Database and relaxing it with the learned potential PET-OMat"}, "values": {"plasma_frequency_eV": 6.24, "rms_fermi_velocity_1e5_m_per_s": 3.91, "resistivity_times_mean_free_path_1e-16_ohm_m2": 5.81, "lowest_plasma_frequency_eV": 6.18, "highest_plasma_frequency_eV": 6.34, "resistivity_times_mean_free_path_along_best_axis_1e-16_ohm_m2": 5.54, "resistivity_times_mean_free_path_along_worst_axis_1e-16_ohm_m2": 5.95, "spin_polarisation_of_current_percent": 4}, "ground_state": {"method": "r²SCAN", "program": "dft", "energy_above_hull_meV_per_atom": 0, "magnetic_order": "ferromagnetic"}, "notes_on_the_results": {"notes": ["The plasma frequency is 6.18 eV in the ab plane and 6.34 along c, with a root mean square of 6.24.", "The resistivity times λ is 5.95 × 10⁻¹⁶ Ω m² in the ab plane and 5.54 along c, with a harmonic mean of 5.81.", "The mean plasma frequency is 4.49 eV for the majority spin and 4.33 eV for the minority spin, which add in squares. In these sums the two spins have 0.97 and 0.49 states per eV and atom, with root-mean-square velocities of 3.45 and 4.69 × 10⁵ m/s. With one relaxation time, the current's spin polarisation is 4%, in favour of the majority spin."]}, "run_times": {"this_property": ["r²SCAN single point with band energies, 15 runs (9 atoms, 648 k-points, spin-polarised): from 15 s (bands at 78 k-points) to 33 s (bands at 484 k-points) on 16 vCPUs (AMD EPYC), summing to 6.3 min.", "BoltzTraP2, band interpolation and Boltzmann transport, 5 runs (9 atoms, 20 bands): from 15 s (159 irreducible k-points) to 66 s (2,418 irreducible k-points) on 4 vCPUs (AMD EPYC), summing to 2.5 min.", "Together these used 1.9 vCPU-hours."]}}